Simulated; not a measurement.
{"formula": "Y2CuAu3Al4", "space_group": "P-4m2", "property": "relaxed structure and formation energy", "method": {"name": "r²SCAN", "program": "our DFT code", "known_error": "On alloys and other crystals with few anions or none in our tests, it missed measured formation enthalpies by 0.05 eV per atom and volumes by 1.5% on average. Its competing phases and elements may have used any of our builds. Put on one zero, their energies agreed within 0.13 meV per atom in nine of ten, but about one magnetic run in fifty ended in another state."}, "notes": ["A learned potential took the relaxation's first steps, and DFT finished it. No distortion of lower symmetry was looked for, except any that an order of spins or orbitals brings, so the crystal may be unstable against one.", "The values with spin–orbit coupling rest on a further run, with no atom moved. All the others leave it out. In our tests on six compounds, our DFT code and VASP differed by 0.01 eV per atom on average in the coupling's effect on the formation energy.", "The hull is built from a list of measured and predicted phases of these elements, in the same method. Most of those were relaxed by a learned potential and then loosely by DFT, which in a few left the potential's cell as it was.", "In our tests the cohesive energies of 22 transition metals missed by 0.4 eV per atom on average, and a compound carries its elements' errors in proportion.", "The states at the Fermi level are averaged over about 0.1 eV.", "A label such as Au1 counts that element's sites, in the structure's order.", "The formation energy is relative to hcp Y (ferromagnetic in r²SCAN, unlike the real metal; the moments lower that metal by about 40 meV per Y atom), fcc Cu, fcc Au and fcc Al.", "Our list of phases has no other structure of this formula, so none was compared."], "structure": {"cell": {"a": 4.247, "c": 10.487}, "sites": [["Y", "2g", 0, 0.5, 0.2436], ["Cu", "1a", 0, 0, 0], ["Au", "1b", 0.5, 0.5, 0], ["Au", "2g", 0, 0.5, 0.6375], ["Al", "1c", 0.5, 0.5, 0.5], ["Al", "1d", 0, 0, 0.5], ["Al", "2g", 0, 0.5, 0.8735]], "relaxed_in": "r²SCAN", "before_relaxation": {"source": "a calculated one from the Alexandria database", "space_group": "P-4m2", "cell": {"a": 4.272, "c": 10.594}, "sites": [["Y", "2g", 0, 0.5, 0.2434], ["Cu", "1a", 0, 0, 0], ["Au", "1b", 0.5, 0.5, 0], ["Au", "2g", 0, 0.5, 0.6376], ["Al", "1c", 0.5, 0.5, 0.5], ["Al", "1d", 0, 0, 0.5], ["Al", "2g", 0, 0.5, 0.8724]]}}, "values": {"formation_energy_eV_per_atom": -0.715, "energy_above_hull_meV_per_atom": 10, "cohesive_energy_eV_per_atom": 4.39, "band_gap_eV": 0.0, "states_at_fermi_level_per_eV_per_atom": 0.41, "unenhanced_sommerfeld_coefficient_mJ_per_K2_per_mol_of_atoms": 0.96, "density_g_per_cm3": 8.25, "volume_Å3_per_atom": 18.92, "magnetic_order": "none", "formation_energy_with_spin_orbit_eV_per_atom": -0.745, "band_gap_with_spin_orbit_eV": 0.0, "states_at_fermi_level_with_spin_orbit_per_eV_per_atom": 0.41, "dimensions_of_bonding": 3, "is_polar": false, "nearest_neighbours_Å": {"Au–Al": 2.47, "Cu–Al": 2.5, "Y–Al": 3.24}, "neighbours": {"Y": "8 Al (4 at 3.24 and 4 at 3.43 Å), 6 Au (4 at 3.25 and 2 at 3.32 Å) and 2 Cu at 3.32 Å", "Cu": "4 Al at 2.50 Å, 4 Au at 3.00 Å and 4 Y at 3.32 Å [distorted cuboctahedron]", "Au1": "4 Al at 2.50 Å, 4 Cu at 3.00 Å and 4 Y at 3.32 Å [distorted cuboctahedron]", "Au2": "5 Al (1 at 2.47 and 4 at 2.57 Å) and 4 Y at 3.25 Å", "Al1 and Al2": "4 Au at 2.57 Å, 4 Al at 3.00 Å and 4 Y at 3.43 Å [distorted cuboctahedron]", "Al3": "3 Au (1 at 2.47 and 2 at 2.50 Å), 2 Cu at 2.50 Å and 4 Y at 3.24 Å"}, "lowest_mixture_of_other_formulas": [{"formula": "YAu2Al2", "space_group": "P4/nmm", "share_of_atoms": 0.556, "formation_energy_eV_per_atom": -0.786, "structure_is_by_analogy": true}, {"formula": "YCu6Al5", "space_group": "Fddd", "share_of_atoms": 0.2, "formation_energy_eV_per_atom": -0.411, "structure_is_by_analogy": true}, {"formula": "YAuAl", "space_group": "Pnma", "share_of_atoms": 0.167, "formation_energy_eV_per_atom": -0.885, "structure_is_from": "the Materials Project"}, {"formula": "Y3Au4Al7", "space_group": "C2/m", "share_of_atoms": 0.078, "formation_energy_eV_per_atom": -0.75, "structure_is_from": "Alexandria"}], "energy_above_that_mixture_meV_per_atom": 10}, "notes_on_the_results": {"notes": ["No lower state came from starting with parallel or opposed spins."]}, "run_times": {"relaxation_and_ground_state": ["The learned potential PET-MAD, first guess at the structure, which DFT may not use (10 atoms): 16 s on 4 vCPUs (AMD EPYC).", "Our DFT code, r²SCAN single point, 8 runs (10 atoms): from 9 s (196 k-points, light settings) to 31 s (196 k-points, spin-polarised, light settings) on 4 vCPUs (AMD EPYC), summing to 2.5 min.", "Our DFT code, r²SCAN single point, 4 runs (20 atoms, spin-polarised, light settings): from 15 s (98 k-points) to 23 s (108 k-points) on 16 vCPUs (AMD EPYC), summing to 76 s.", "Our DFT code, r²SCAN relaxation (10 atoms, 196 k-points, 5 steps): 21 s on 4 vCPUs (AMD EPYC).", "Our DFT code, r²SCAN relaxation (10 atoms, 486 k-points, 4 steps): 12 s on 16 vCPUs (AMD EPYC).", "Our DFT code, r²SCAN single point with band energies (10 atoms, 256 k-points, bands at 126 k-points): 13 s on 16 vCPUs (AMD EPYC).", "Our DFT code, r²SCAN single point with density of states (10 atoms, 147 k-points, 1,176-point k-mesh for the density of states): 19 s on 4 vCPUs (AMD EPYC).", "Our DFT code, r²SCAN+SOC single point with density of states (10 atoms, 147 k-points, 1,176-point k-mesh for the density of states): 29 s on 16 vCPUs (AMD EPYC).", "Together these used 48 vCPU-minutes."]}}